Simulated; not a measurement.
{"formula": "AuAsF6", "space_group": "Ia-3", "property": "refractive index and optical absorption", "method": {"name": "r²SCAN by independent particles, moved to HSE06's gap, without excitons, local fields, phonons or spin–orbit coupling", "program": "dft", "known_error": "In our tests on 54 crystals with direct gaps over 1.2 eV, it missed the refractive index measured below the gap by 3% on average, while Abbe numbers were about a quarter too high, and absorption near the edge was often only half the measured."}, "notes": ["The onsets share the error of HSE06's gap. In our tests on 150 semiconductors to which it gave 1 to 4 eV, HSE06 missed the measured gap by 0.3 eV on average, and was up to about 1 eV too narrow in ionic ones.", "The remaining notes are on the crystal's structure and ground state.", "With spin–orbit coupling a gap in r²SCAN is usually too narrow, so it needn't be nearer the real one than the gap without."], "caution": "Some of these results are doubtful; see the notes after them.", "values": {"refractive_index_at_long_wavelengths": 1.61, "electronic_permittivity": 2.6, "refractive_index_at_589_nm": 1.64, "abbe_number": null, "onset_of_direct_absorption_at_1_per_μm_eV": 3.02, "onset_above_band_gap_eV": 0.47, "onset_of_direct_absorption_at_10_per_μm_eV": 5.87, "direct_absorption_at_589_nm_per_μm": 0, "efficiency_of_an_ideal_solar_cell_0.5_μm_thick_by_direct_absorption_percent": 5.1}, "structure": {"cell": {"a": 9.504}, "sites": [["Au", "8a", 0, 0, 0], ["As", "8b", 0.25, 0.25, 0.25], ["F", "48e", 0.1116, 0.1443, 0.3084]], "relaxed_in": "r²SCAN", "starting_structure": "a calculated one from the Open Quantum Materials Database"}, "ground_state": {"method": "r²SCAN", "program": "dft", "energy_above_hull_meV_per_atom": 63, "magnetic_order": "none"}, "notes_on_the_results": {"notes": ["Every transition is moved up by 1.46 eV, which makes the least direct gap 2.54 eV, as in HSE06. That is also its band gap.", "The transition across r²SCAN's least direct gap, at Γ, is forbidden or nearly so: its Kane energy 2|p|²/m is under 0.01 eV. No transition at that point up to 3.0 eV higher has a mean Kane energy of 1 eV.", "Direct absorption that is under 1 per μm, but can still matter in a thick piece, begins at the least direct gap of 2.54 eV.", "Up to 10 eV, the mean ε₂, smoothed by 0.1 eV, has peaks of 0.56 at 4.8 eV, 2.1 at 6.2 eV and 0.88 at 7.8 eV.", "The index rises by 0.0327 from 656 to 486 nm, for an Abbe number of 19.7, which doesn't count, since the crystal absorbs at or near those wavelengths.", "Sunlight (AM1.5G) offers 5.7 mA/cm² above the band gap of 2.54 eV, of which a film 500 nm thick on a mirror, with no reflection at its front, absorbs 2.5. With only the radiative loss of a perfect absorber with that gap, a film's efficiency would be 5.1%. That is as uncertain as the absorption near the edge.", "The shift exceeds the gap that it corrects, so the strength of the absorption near the edge is uncertain. If p, d or f levels of Au form a band edge, spin–orbit coupling mixes them, which can brighten a weak or forbidden transition, though not one that parity forbids.", "Spin–orbit coupling, which is left out, narrows the least direct gap by 0.50 eV, and may move the onsets by as much. The absorption at 589 nm could then be much stronger. A solar cell's efficiency could be far from this one.", "The remaining notes are on the crystal's structure and ground state.", "The ground state's band edges weren't searched for again with spin–orbit coupling, so its gap with that may be too wide.", "In our tests on compounds of Rh, Ir, Pd, Pt or Au with oxygen or a halogen, so narrow a gap in r²SCAN was typically 45 to 65% narrower than HSE06's, which may itself be too wide."]}, "run_times": {"this_property": ["HSE06 single point (32 atoms, 32 k-points): 32 s on 16 vCPUs (AMD EPYC).", "r²SCAN single point with independent-particle optics (32 atoms, 4×4×4 k-mesh, 245 bands, k·p interpolation between the k-points): 67 s on 4 vCPUs (AMD EPYC).", "r²SCAN single point with independent-particle optics (32 atoms, 4×4×4 k-mesh, 1 k-point for the optics, 41 empty bands): 28 s on 4 vCPUs (AMD EPYC).", "Together these used 15 vCPU-minutes."]}}